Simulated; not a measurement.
{"series": "NH3* + F* → NH2* + HF*, on the clean faces of conductors", "what_changes": "the face", "about": "These values are gathered from the members' own records, and the series may have further members that aren't given here. A pair of members is compared in the methods that have both. The methods disagree on it if two put it in opposite orders, each by more than any stated margin, and it's otherwise too close to tell if one is within that margin. Signs are counted likewise. A percentage is null where the mean size is within the margin. Agreement between methods doesn't show that they're right.", "quantities": [{"quantity": "the reaction's energy, in eV", "methods_and_checks": ["Plane-wave PAW DFT. rev-vdW-DF2 made the structures and vibrations, from starts that learned potentials proposed, and r²SCAN+rVV10, optB88-vdW and RPBE are single points on those structures. optB88-vdW is close kin to rev-vdW-DF2, so their agreement shows little, and RPBE has no dispersion, so it binds large fragments too weakly. A star marks what is adsorbed. Each fragment is alone in its cell on a clean face, where a film that grows is crowded and rough. Energies are electronic, with no zero-point energy unless they say so. Against 9 binding energies of H, O and small molecules on Ru, Rh and Ir, derived from measurements, the mean absolute error was 0.33 eV (29% of the mean size) in rev-vdW-DF2, 0.49 (43%) in r²SCAN+rVV10, 0.33 (29%) in optB88-vdW and 0.29 (25%) in RPBE. In rev-vdW-DF2, all of them were too strong. RPBE's error is mostly that of NH₃ and two alkanes, which it binds too weakly or not at all. In rev-vdW-DF2, 7 differences between them of over 0.2 eV (0.61 on average) were 25% off, and 100% had the right sign. So rev-vdW-DF2 missed our pass mark (0.2 eV and 25%, with differences under 50% off and 85% right in sign). Trends between faces are barely tested. No measured case had a halogen, a precursor or a large ligand, or was on Mo or a compound."], "members": [{"member": "Al₃Ta(110)", "rev-vdW-DF2": 1.05, "r²SCAN+rVV10": 1.13, "optB88-vdW": 1.08, "RPBE": 0.97}, {"member": "Al₃Ti(110)", "rev-vdW-DF2": 1.01, "r²SCAN+rVV10": 1.09, "optB88-vdW": 1.04, "RPBE": 0.93}, {"member": "C49-TiSi₂(021)", "rev-vdW-DF2": 0.46, "r²SCAN+rVV10": 0.51, "optB88-vdW": 0.49, "RPBE": 0.34}, {"member": "C54-TiSi₂(111)", "rev-vdW-DF2": 0.84, "r²SCAN+rVV10": 0.88, "optB88-vdW": 0.9, "RPBE": 0.85}, {"member": "C54-TiSi₂(131)", "rev-vdW-DF2": 1.53, "r²SCAN+rVV10": 1.57, "optB88-vdW": 1.6, "RPBE": 1.66}, {"member": "Co(0001)", "rev-vdW-DF2": 0.82, "r²SCAN+rVV10": 1.14, "optB88-vdW": 0.87, "RPBE": 0.66}, {"member": "CoAl(110)", "rev-vdW-DF2": 0.94, "r²SCAN+rVV10": 1.15, "optB88-vdW": 0.96, "RPBE": 0.79}, {"member": "CoSi(100)", "note": "NH2* has a moment, but r²SCAN+rVV10 would make the whole slab a magnet. So that method ran without spin, and its energy includes rev-vdW-DF2's change with spin, of -0.00 eV.", "rev-vdW-DF2": 1.15, "r²SCAN+rVV10": 1.21, "optB88-vdW": 1.2, "RPBE": 1.12}, {"member": "CoSi₂(110)", "rev-vdW-DF2": 0.95, "r²SCAN+rVV10": 0.98, "optB88-vdW": 1.03, "RPBE": 0.95}, {"member": "CoSi₂(111)", "rev-vdW-DF2": 0.87, "r²SCAN+rVV10": 0.99, "optB88-vdW": 0.9, "RPBE": 0.81}, {"member": "CsCl-type RuSi(110)", "rev-vdW-DF2": 1.32, "r²SCAN+rVV10": 1.41, "optB88-vdW": 1.41, "RPBE": 1.27}, {"member": "Cu(111)", "rev-vdW-DF2": 0.78, "r²SCAN+rVV10": 0.98, "optB88-vdW": 0.82, "RPBE": 0.6}, {"member": "D0₂₃-ZrAl₃(110)", "rev-vdW-DF2": 1.01, "r²SCAN+rVV10": 1.08, "optB88-vdW": 1.05, "RPBE": 0.99}, {"member": "HfSi(210)", "rev-vdW-DF2": 1.59, "r²SCAN+rVV10": 1.67, "optB88-vdW": 1.67}, {"member": "Ir(100)", "rev-vdW-DF2": 0.11, "r²SCAN+rVV10": 0.25, "optB88-vdW": 0.16, "RPBE": -0.03}, {"member": "Ir(111)", "rev-vdW-DF2": 0.38, "r²SCAN+rVV10": 0.49, "optB88-vdW": 0.44, "RPBE": 0.29}, {"member": "Ir(211)", "rev-vdW-DF2": 0.24, "r²SCAN+rVV10": 0.34, "optB88-vdW": 0.28, "RPBE": 0.2}, {"member": "IrAl(110)", "rev-vdW-DF2": 0.77, "r²SCAN+rVV10": 0.79, "optB88-vdW": 0.85, "RPBE": 0.89}, {"member": "IrSi(011)", "rev-vdW-DF2": 1.64, "r²SCAN+rVV10": 1.85, "optB88-vdW": 1.61, "RPBE": 1.53}, {"member": "MnP-type RhSi(011)", "rev-vdW-DF2": 1.56, "r²SCAN+rVV10": 1.71, "optB88-vdW": 1.55, "RPBE": 1.45}, {"member": "Mo(110)", "rev-vdW-DF2": 0.85, "r²SCAN+rVV10": 0.97, "optB88-vdW": 0.91, "RPBE": 0.81}, {"member": "Mo(111)", "rev-vdW-DF2": 0.83, "r²SCAN+rVV10": 0.79, "optB88-vdW": 0.9, "RPBE": 1.0}, {"member": "Mo(321)", "rev-vdW-DF2": 0.83, "r²SCAN+rVV10": 0.9, "optB88-vdW": 0.89, "RPBE": 0.85}, {"member": "Mo₅Si₃(110)", "rev-vdW-DF2": 0.62, "r²SCAN+rVV10": 0.75, "optB88-vdW": 0.65, "RPBE": 0.56}, {"member": "NbSi₂(10-12)", "rev-vdW-DF2": 0.67, "r²SCAN+rVV10": 0.75, "optB88-vdW": 0.71, "RPBE": 0.56}, {"member": "NiAl(110)", "rev-vdW-DF2": 1.19, "r²SCAN+rVV10": 1.25, "optB88-vdW": 1.25, "RPBE": 1.25}, {"member": "NiSi(010)", "rev-vdW-DF2": 1.51, "r²SCAN+rVV10": 1.72, "optB88-vdW": 1.51, "RPBE": 1.42}, {"member": "NiSi(111)", "rev-vdW-DF2": 1.65, "r²SCAN+rVV10": 1.88, "optB88-vdW": 1.63, "RPBE": 1.52}, {"member": "NiSi₂(111)", "rev-vdW-DF2": 1.34, "r²SCAN+rVV10": 1.52, "optB88-vdW": 1.33, "RPBE": 1.22}, {"member": "Ni₂Al₃(10-11)", "rev-vdW-DF2": 1.21, "r²SCAN+rVV10": 1.27, "optB88-vdW": 1.26, "RPBE": 1.2}, {"member": "Pt(111)", "rev-vdW-DF2": 0.07, "r²SCAN+rVV10": 0.14, "optB88-vdW": 0.12, "RPBE": 0.01}, {"member": "PtSi(011)", "rev-vdW-DF2": 1.61, "r²SCAN+rVV10": 1.84, "optB88-vdW": 1.57, "RPBE": 1.52}, {"member": "Rh(100)", "rev-vdW-DF2": 0.28, "r²SCAN+rVV10": 0.4, "optB88-vdW": 0.33, "RPBE": 0.2}, {"member": "Rh(111)", "rev-vdW-DF2": 0.34, "r²SCAN+rVV10": 0.51, "optB88-vdW": 0.39, "RPBE": 0.16}, {"member": "Rh(211)", "rev-vdW-DF2": 0.29, "r²SCAN+rVV10": 0.37, "optB88-vdW": 0.34, "RPBE": 0.27}, {"member": "RhAl(110)", "rev-vdW-DF2": 0.96, "r²SCAN+rVV10": 1.05, "optB88-vdW": 1.01, "RPBE": 0.95}, {"member": "Ru(0001)", "rev-vdW-DF2": 0.61, "r²SCAN+rVV10": 0.71, "optB88-vdW": 0.66, "RPBE": 0.56}, {"member": "RuAl(100)", "rev-vdW-DF2": 1.53, "r²SCAN+rVV10": 1.65, "optB88-vdW": 1.59, "RPBE": 1.53}, {"member": "RuAl(110)", "rev-vdW-DF2": 1.04, "r²SCAN+rVV10": 1.01, "optB88-vdW": 1.13, "RPBE": 0.92}, {"member": "TaSi₂(10-12)", "rev-vdW-DF2": 0.64, "r²SCAN+rVV10": 0.65, "optB88-vdW": 0.69, "RPBE": 0.67}, {"member": "Ti₅Si₃(0001)", "note": "NH3* has no spin in r²SCAN+rVV10, which would make the slab a stronger magnet. Its energy includes rev-vdW-DF2's change with spin less the clean slab's, of -0.01 eV. NH3* had the program's warning on its electronic state: unconfirmed state. F* has no spin in r²SCAN+rVV10, which would make the slab a stronger magnet. Its energy includes rev-vdW-DF2's change with spin less the clean slab's, of -0.04 eV. F* had the program's warning on its electronic state: changed order, unconfirmed state. HF* has no spin in r²SCAN+rVV10, which would make the slab a stronger magnet. Its energy includes rev-vdW-DF2's change with spin less the clean slab's, of -0.01 eV. HF* had the program's warning on its electronic state: unconfirmed state. NH2* has no spin in r²SCAN+rVV10, which would make the slab a stronger magnet. Its energy includes rev-vdW-DF2's change with spin less the clean slab's, of -0.04 eV. NH2* had the program's warning on its electronic state: unconfirmed state.", "rev-vdW-DF2": 1.74, "r²SCAN+rVV10": 1.86, "optB88-vdW": 1.8, "RPBE": 1.73}, {"member": "W(110)", "rev-vdW-DF2": 0.74, "r²SCAN+rVV10": 0.81, "optB88-vdW": 0.8, "RPBE": 0.73}, {"member": "ZrSi₂(021)", "rev-vdW-DF2": 0.52, "r²SCAN+rVV10": 0.54, "optB88-vdW": 0.56, "RPBE": 0.55}, {"member": "hexagonal MoSi₂(10-11)", "rev-vdW-DF2": 0.7, "r²SCAN+rVV10": 0.79, "optB88-vdW": 0.71, "RPBE": 0.68}, {"member": "tetragonal MoSi₂(110)", "rev-vdW-DF2": 1.01, "r²SCAN+rVV10": 1.0, "optB88-vdW": 1.06, "RPBE": 1.07}, {"member": "tetragonal MoSi₂(112)", "rev-vdW-DF2": 1.4, "r²SCAN+rVV10": 1.55, "optB88-vdW": 1.38, "RPBE": 1.33}, {"member": "β-Mo₂N(001)", "note": "NH3* had the program's warning on its electronic state: density in vacuum.", "rev-vdW-DF2": 1.17, "r²SCAN+rVV10": 1.26, "RPBE": 1.29}, {"member": "γ-TiAl(110)", "rev-vdW-DF2": 1.07, "r²SCAN+rVV10": 1.16, "optB88-vdW": 1.11, "RPBE": 1.01}, {"member": "δ-Ni₂Si(100)", "rev-vdW-DF2": 0.96, "r²SCAN+rVV10": 0.95, "optB88-vdW": 1.04, "RPBE": 1.03}, {"member": "η₂-CuAl(001)", "rev-vdW-DF2": 1.35, "r²SCAN+rVV10": 1.48, "optB88-vdW": 1.4, "RPBE": 1.45}, {"member": "θ-CuAl₂(001)", "rev-vdW-DF2": 1.21, "r²SCAN+rVV10": 1.05, "optB88-vdW": 1.3, "RPBE": 1.29}, {"member": "θ-CuAl₂(101)", "rev-vdW-DF2": 1.2, "r²SCAN+rVV10": 1.32, "RPBE": 1.21}]}, {"quantity": "the barrier, as the rise from the reactants to the highest of them, the top and the products, in eV", "methods_and_checks": ["Plane-wave PAW DFT. rev-vdW-DF2 made the structures and vibrations, from starts that learned potentials proposed, and r²SCAN+rVV10, optB88-vdW and RPBE are single points on those structures. optB88-vdW is close kin to rev-vdW-DF2, so their agreement shows little, and RPBE has no dispersion, so it binds large fragments too weakly. A star marks what is adsorbed. Each fragment is alone in its cell on a clean face, where a film that grows is crowded and rough. Energies are electronic, with no zero-point energy unless they say so. Against 15 barriers of small molecules on Ru, Rh, Ir and NiAl, derived from measurements (three are those of functionals that match molecular beams, one of them RPBE), the mean absolute error was 0.41 eV (46% of the mean size) in rev-vdW-DF2, 0.50 (55%) in r²SCAN+rVV10, 0.35 (39%) in optB88-vdW and 0.16 (18%) in RPBE. On average rev-vdW-DF2 put the 7 from the gas 0.56 eV (77%) too low, the 5 splittings on the surface 0.29 eV (31%) too low and the 3 recombinations 0.28 eV (22%) too high. In rev-vdW-DF2, 29 differences between them of over 0.2 eV (0.87 on average) were 58% off, and 86% had the right sign. So rev-vdW-DF2 missed our pass mark (0.2 eV and 25%, with differences under 50% off and 85% right in sign). RPBE met it. Trends between faces are barely tested. No measured case had a halogen, a precursor or a large ligand, or was on Mo or a silicide."], "members": [{"member": "Al₃Ta(110)", "note": "The minimum just before the top, with the reactants side by side, lies 0.31 eV below them apart, so the barrier from there is that much higher.", "rev-vdW-DF2": 1.4, "r²SCAN+rVV10": 1.53, "optB88-vdW": 1.44, "RPBE": 1.36}, {"member": "Al₃Ti(110)", "note": "The minimum just before the top, with the reactants side by side, lies 0.25 eV below them apart, so the barrier from there is that much higher.", "rev-vdW-DF2": 1.44, "r²SCAN+rVV10": 1.59, "optB88-vdW": 1.47, "RPBE": 1.39}, {"member": "C49-TiSi₂(021)", "rev-vdW-DF2": 0.93, "r²SCAN+rVV10": 1.0, "optB88-vdW": 0.96, "RPBE": 0.77}, {"member": "C54-TiSi₂(111)", "rev-vdW-DF2": 0.96, "r²SCAN+rVV10": 1.1, "optB88-vdW": 0.98, "RPBE": 0.89}, {"member": "C54-TiSi₂(131)", "rev-vdW-DF2": 1.87, "r²SCAN+rVV10": 1.93, "optB88-vdW": 1.9, "RPBE": 1.88}, {"member": "Co(0001)", "rev-vdW-DF2": 0.83, "r²SCAN+rVV10": 1.14, "optB88-vdW": 0.87, "RPBE": 0.87}, {"member": "CoAl(110)", "note": "The minimum just before the top, with the reactants side by side, lies 0.22 eV below them apart, so the barrier from there is that much higher.", "rev-vdW-DF2": 1.09, "r²SCAN+rVV10": 1.32, "optB88-vdW": 1.13, "RPBE": 1.1}, {"member": "CoSi(100)", "note": "NH2* has a moment, but r²SCAN+rVV10 would make the whole slab a magnet. So that method ran without spin, and its energy includes rev-vdW-DF2's change with spin, of -0.00 eV.", "rev-vdW-DF2": 1.31, "r²SCAN+rVV10": 1.36, "optB88-vdW": 1.36, "RPBE": 1.36}, {"member": "CoSi₂(110)", "rev-vdW-DF2": 1.42, "r²SCAN+rVV10": 1.49, "optB88-vdW": 1.48, "RPBE": 1.45}, {"member": "CoSi₂(111)", "note": "The minimum just before the top, with the reactants side by side, lies 0.16 eV below them apart, so the barrier from there is that much higher.", "r²SCAN+rVV10": 1.36, "RPBE": 1.2}, {"member": "CsCl-type RuSi(110)", "rev-vdW-DF2": 1.47, "r²SCAN+rVV10": 1.57, "optB88-vdW": 1.5, "RPBE": 1.39}, {"member": "Cu(111)", "rev-vdW-DF2": 0.78, "r²SCAN+rVV10": 0.98, "optB88-vdW": 0.82, "RPBE": 0.65}, {"member": "D0₂₃-ZrAl₃(110)", "note": "The minimum just before the top, with the reactants side by side, lies 0.19 eV below them apart, so the barrier from there is that much higher.", "rev-vdW-DF2": 1.6, "r²SCAN+rVV10": 1.73, "optB88-vdW": 1.63, "RPBE": 1.54}, {"member": "HfN(100)", "note": "On the lowest proposed path DFT couldn't converge this step's saddle, so the barrier is only an estimate, which may be too high or too low. No minimum was found for HF on this face, so the barrier leaves out the products. With HF as a gas they lie 2.37 eV above the reactants in rev-vdW-DF2, and 0.65 eV above this top, so freeing it takes at least that much more. ", "rev-vdW-DF2": 1.72, "r²SCAN+rVV10": 1.74, "optB88-vdW": 1.75, "RPBE": 1.73}, {"member": "HfSi(210)", "rev-vdW-DF2": 1.84, "r²SCAN+rVV10": 1.93, "optB88-vdW": 1.92, "RPBE": 2.1}, {"member": "Ir(100)", "note": "The minimum just before the top, with the reactants side by side, lies 0.14 eV below them apart, so the barrier from there is that much higher.", "rev-vdW-DF2": 0.81, "r²SCAN+rVV10": 0.91, "optB88-vdW": 0.84, "RPBE": 0.83}, {"member": "Ir(111)", "note": "The minimum just before the top, with the reactants side by side, lies 0.44 eV below them apart, so the barrier from there is that much higher.", "rev-vdW-DF2": 0.84, "r²SCAN+rVV10": 0.97, "optB88-vdW": 0.86, "RPBE": 0.76}, {"member": "Ir(211)", "note": "The minimum just before the top, with the reactants side by side, lies 0.31 eV below them apart, so the barrier from there is that much higher.", "rev-vdW-DF2": 0.8, "r²SCAN+rVV10": 0.91, "optB88-vdW": 0.83, "RPBE": 0.72}, {"member": "IrAl(110)", "note": "The minimum just before the top, with the reactants side by side, lies 0.23 eV below them apart, so the barrier from there is that much higher.", "rev-vdW-DF2": 1.08, "r²SCAN+rVV10": 1.12, "optB88-vdW": 1.14, "RPBE": 1.25}, {"member": "IrSi(011)", "note": "In DFT a rough band between a minimum of the reactants and one of the products showed no saddle above both, so the top is the highest minimum on it. The minimum just after the top lies 0.22 eV below the products apart, so the way back from there is that much higher.", "rev-vdW-DF2": 1.64, "r²SCAN+rVV10": 1.85, "optB88-vdW": 1.61, "RPBE": 1.59}, {"member": "MnP-type RhSi(011)", "note": "The saddle's mode hardly changes the reacting N–H or H–F distance, so it's mainly another motion, such as a turn, a slide or an approach to the slab.", "rev-vdW-DF2": 1.56, "r²SCAN+rVV10": 1.71, "optB88-vdW": 1.55, "RPBE": 1.45}, {"member": "Mo(110)", "rev-vdW-DF2": 0.96, "r²SCAN+rVV10": 1.06, "optB88-vdW": 1.02, "RPBE": 0.96}, {"member": "Mo(111)", "note": "The minimum just before the top, with the reactants side by side, lies 0.20 eV below them apart, so the barrier from there is that much higher.", "rev-vdW-DF2": 0.93, "r²SCAN+rVV10": 0.87, "optB88-vdW": 0.98, "RPBE": 1.13}, {"member": "Mo(321)", "rev-vdW-DF2": 1.16, "r²SCAN+rVV10": 1.2, "optB88-vdW": 1.2, "RPBE": 1.17}, {"member": "Mo₅Si₃(110)", "note": "The minimum just before the top, with the reactants side by side, lies 0.15 eV below them apart, so the barrier from there is that much higher.", "rev-vdW-DF2": 1.15, "r²SCAN+rVV10": 1.26, "optB88-vdW": 1.2, "RPBE": 1.28}, {"member": "NbSi₂(10-12)", "rev-vdW-DF2": 1.2, "RPBE": 1.16}, {"member": "NiAl(100)", "note": "The minimum just before the top, with the reactants side by side, lies 0.29 eV below them apart, so the barrier from there is that much higher.", "rev-vdW-DF2": 1.78, "r²SCAN+rVV10": 1.9, "optB88-vdW": 1.83}, {"member": "NiAl(110)", "rev-vdW-DF2": 1.33, "r²SCAN+rVV10": 1.35, "optB88-vdW": 1.42, "RPBE": 1.49}, {"member": "NiSi(010)", "rev-vdW-DF2": 1.66, "r²SCAN+rVV10": 1.86, "optB88-vdW": 1.63, "RPBE": 1.45}, {"member": "NiSi(111)", "note": "The minimum just after the top lies 0.24 eV below the products apart, so the way back from there is that much higher.", "rev-vdW-DF2": 1.65, "r²SCAN+rVV10": 1.88, "optB88-vdW": 1.63, "RPBE": 1.52}, {"member": "NiSi₂(111)", "note": "In DFT a rough band between a minimum of the reactants and one of the products showed no saddle above both, so the top is the highest minimum on it. The minimum just after the top lies 0.36 eV below the products apart, so the way back from there is that much higher.", "rev-vdW-DF2": 1.34, "r²SCAN+rVV10": 1.52, "optB88-vdW": 1.33, "RPBE": 1.22}, {"member": "Ni₂Al₃(10-11)", "note": "The minimum just before the top, with the reactants side by side, lies 0.19 eV below them apart, so the barrier from there is that much higher.", "rev-vdW-DF2": 1.49, "r²SCAN+rVV10": 1.57, "optB88-vdW": 1.53, "RPBE": 1.52}, {"member": "Pt(111)", "note": "The minimum just before the top, with the reactants side by side, lies 0.47 eV below them apart, so the barrier from there is that much higher.", "rev-vdW-DF2": 0.53, "r²SCAN+rVV10": 0.65, "optB88-vdW": 0.53, "RPBE": 0.43}, {"member": "PtSi(011)", "note": "The saddle's mode hardly changes the reacting N–H or H–F distance, so it's mainly another motion, such as a turn, a slide or an approach to the slab.", "rev-vdW-DF2": 1.61, "r²SCAN+rVV10": 1.84, "optB88-vdW": 1.57, "RPBE": 1.52}, {"member": "Rh(100)", "note": "The minimum just before the top, with the reactants side by side, lies 0.24 eV below them apart, so the barrier from there is that much higher.", "rev-vdW-DF2": 0.63, "r²SCAN+rVV10": 0.69, "optB88-vdW": 0.68, "RPBE": 0.68}, {"member": "Rh(111)", "note": "The minimum just before the top, with the reactants side by side, lies 0.28 eV below them apart, so the barrier from there is that much higher.", "rev-vdW-DF2": 0.67, "r²SCAN+rVV10": 0.77, "optB88-vdW": 0.71, "RPBE": 0.64}, {"member": "Rh(211)", "note": "The minimum just before the top, with the reactants side by side, lies 0.13 eV below them apart, so the barrier from there is that much higher.", "rev-vdW-DF2": 0.71, "r²SCAN+rVV10": 0.78, "optB88-vdW": 0.74, "RPBE": 0.66}, {"member": "RhAl(110)", "note": "The minimum just before the top, with the reactants side by side, lies 0.22 eV below them apart, so the barrier from there is that much higher.", "rev-vdW-DF2": 1.06, "r²SCAN+rVV10": 1.12, "optB88-vdW": 1.1, "RPBE": 1.18}, {"member": "Ru(0001)", "note": "The minimum just before the top, with the reactants side by side, lies 0.22 eV below them apart, so the barrier from there is that much higher.", "rev-vdW-DF2": 0.82, "r²SCAN+rVV10": 0.87, "optB88-vdW": 0.85, "RPBE": 0.83}, {"member": "RuAl(100)", "note": "The minimum just before the top, with the reactants side by side, lies 0.41 eV below them apart, so the barrier from there is that much higher.", "rev-vdW-DF2": 1.73, "r²SCAN+rVV10": 1.85, "optB88-vdW": 1.77, "RPBE": 1.7}, {"member": "RuAl(110)", "rev-vdW-DF2": 1.28, "r²SCAN+rVV10": 1.27, "optB88-vdW": 1.31}, {"member": "TaSi₂(10-12)", "note": "The saddle's mode hardly changes the reacting N–H or H–F distance, so it's mainly another motion, such as a turn, a slide or an approach to the slab.", "rev-vdW-DF2": 1.25, "r²SCAN+rVV10": 1.33, "optB88-vdW": 1.26, "RPBE": 1.17}, {"member": "TiN(100)", "note": "No minimum was found for HF on this face, so the barrier leaves out the products. With HF as a gas they lie 2.16 eV above the reactants in rev-vdW-DF2, and 0.35 eV above this top, so freeing it takes at least that much more. The minimum just before the top, with the reactants side by side, lies 0.12 eV below them apart, so the barrier from there is that much higher.", "r²SCAN+rVV10": 1.87, "optB88-vdW": 1.83, "RPBE": 1.77}, {"member": "Ti₅Si₃(0001)", "note": "NH3* has no spin in r²SCAN+rVV10, which would make the slab a stronger magnet. Its energy includes rev-vdW-DF2's change with spin less the clean slab's, of -0.01 eV. NH3* had the program's warning on its electronic state: unconfirmed state. F* has no spin in r²SCAN+rVV10, which would make the slab a stronger magnet. Its energy includes rev-vdW-DF2's change with spin less the clean slab's, of -0.04 eV. F* had the program's warning on its electronic state: changed order, unconfirmed state. HF* has no spin in r²SCAN+rVV10, which would make the slab a stronger magnet. Its energy includes rev-vdW-DF2's change with spin less the clean slab's, of -0.01 eV. HF* had the program's warning on its electronic state: unconfirmed state. NH2* has no spin in r²SCAN+rVV10, which would make the slab a stronger magnet. Its energy includes rev-vdW-DF2's change with spin less the clean slab's, of -0.04 eV. NH2* had the program's warning on its electronic state: unconfirmed state. The top has no spin in r²SCAN+rVV10, which would make the slab a stronger magnet. Its energy includes rev-vdW-DF2's change with spin less the clean slab's, of -0.03 eV. The top had the program's warning on its electronic state: unconfirmed state.", "rev-vdW-DF2": 2.12, "r²SCAN+rVV10": 2.24, "optB88-vdW": 2.16, "RPBE": 2.12}, {"member": "W(110)", "note": "The minimum just before the top, with the reactants side by side, lies 0.18 eV below them apart, so the barrier from there is that much higher.", "rev-vdW-DF2": 1.03, "r²SCAN+rVV10": 1.07, "optB88-vdW": 1.09, "RPBE": 1.12}, {"member": "ZrSi₂(021)", "rev-vdW-DF2": 1.04, "r²SCAN+rVV10": 1.04, "optB88-vdW": 1.07, "RPBE": 1.08}, {"member": "hexagonal MoSi₂(10-11)", "rev-vdW-DF2": 1.22, "r²SCAN+rVV10": 1.36, "optB88-vdW": 1.25, "RPBE": 1.2}, {"member": "tetragonal MoSi₂(110)", "rev-vdW-DF2": 1.26, "r²SCAN+rVV10": 1.25, "optB88-vdW": 1.3, "RPBE": 1.34}, {"member": "tetragonal MoSi₂(112)", "note": "The minimum just after the top lies 0.30 eV below the products apart, so the way back from there is that much higher.", "rev-vdW-DF2": 1.4, "r²SCAN+rVV10": 1.55, "optB88-vdW": 1.38, "RPBE": 1.33}, {"member": "β-Mo₂N(001)", "note": "NH3* had the program's warning on its electronic state: density in vacuum. The minimum just before the top, with the reactants side by side, lies 0.19 eV below them apart, so the barrier from there is that much higher.", "rev-vdW-DF2": 1.25, "r²SCAN+rVV10": 1.29, "optB88-vdW": 1.3, "RPBE": 1.39}, {"member": "γ-TiAl(110)", "note": "The minimum just before the top, with the reactants side by side, lies 0.28 eV below them apart, so the barrier from there is that much higher.", "rev-vdW-DF2": 1.54, "r²SCAN+rVV10": 1.68, "optB88-vdW": 1.57, "RPBE": 1.47}, {"member": "δ-Ni₂Si(100)", "rev-vdW-DF2": 1.14, "r²SCAN+rVV10": 1.11, "optB88-vdW": 1.2, "RPBE": 1.22}, {"member": "ε-TaN(10-11)", "note": "On a rigid slab the saddle has no imaginary mode, so its lowest one is left out of the rates.", "r²SCAN+rVV10": 2.13, "optB88-vdW": 2.07, "RPBE": 2.12}, {"member": "η₂-CuAl(001)", "note": "The minimum just before the top, with the reactants side by side, lies 0.17 eV below them apart, so the barrier from there is that much higher.", "rev-vdW-DF2": 1.75, "r²SCAN+rVV10": 1.89, "optB88-vdW": 1.78, "RPBE": 1.86}, {"member": "θ-CuAl₂(001)", "rev-vdW-DF2": 1.63, "r²SCAN+rVV10": 1.52, "optB88-vdW": 1.71, "RPBE": 1.75}, {"member": "θ-CuAl₂(101)", "note": "The minimum just before the top, with the reactants side by side, lies 0.14 eV below them apart, so the barrier from there is that much higher.", "rev-vdW-DF2": 1.35, "r²SCAN+rVV10": 1.47, "optB88-vdW": 1.36, "RPBE": 1.36}]}]}